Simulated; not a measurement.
{"formula": "SrMgInSn2", "space_group": "I-4m2", "property": "Bader charges", "method": {"name": "r²SCAN, with Bader's analysis of the density", "program": "our DFT code", "known_error": "In our tests on over 100 crystals, our DFT code's and VASP's mean charges of an element differed by 0.01 e in the median, and by about 0.3 e at most, in perchlorates, where our DFT code's match a calculation with all the electrons."}, "notes": ["A Bader charge is not an oxidation state: in a salt it's usually smaller, and in an alloy it also counts how the atoms share the space.", "Our own script averages the atoms' charges, and gives any maximum of the density on a bond between two like atoms of a non-metal or metalloid to those atoms.", "Electrons between the atoms, as in an electride, count as an atom's unless the density has a maximum there.", "The values leave out spin–orbit coupling.", "The remaining notes are on the crystal's structure and ground state.", "r²SCAN puts grey tin, the reference for Sn, about 0.1 eV per atom too far below white tin, the metal (against the real difference in Mehl et al., arXiv:2010.07168). So a metal's formation energy can be about 0.1 eV too high for each Sn atom, as our fit to measured intermetallics also finds, with a wide scatter. That changes its energy above the hull only where elemental Sn is a competing phase."], "structure": {"cell": {"a": 4.617, "c": 13.598}, "sites": [["Sr", "2a", 0, 0, 0], ["Mg", "2c", 0, 0.5, 0.25], ["In", "2d", 0, 0.5, 0.75], ["Sn", "4e", 0, 0, 0.3878]], "relaxed_in": "r²SCAN", "starting_structure": "a calculated one from the Alexandria database"}, "values": {"mean_charges_e": {"Sr": 1.41, "Mg": 1.5, "In": -0.34, "Sn": -1.29}, "mean_basin_volumes_Å3": {"Sr": 22.2, "Mg": 8.0, "In": 31.4, "Sn": 41.6}}, "ground_state": {"method": "r²SCAN", "program": "our DFT code", "energy_above_hull_meV_per_atom": 41, "magnetic_order": "none"}, "run_times": {"this_property": ["Our DFT code, r²SCAN single point with Bader charges (5 atoms, 800 k-points): 20 s on 4 vCPUs (AMD EPYC)."]}}